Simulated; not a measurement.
{"formula": "SrIr2Zn2", "space_group": "I4/mmm", "property": "optical response and colour of a metal", "method": {"name": "r²SCAN", "program": "dft", "known_error": "In our tests on 21 metals, its reflectance near 633 nm missed the measured one by 4 percentage points in the median, but by 19 to 28 in copper, TiN and AuAl₂, and in an earlier test by 38 in VN."}, "notes": ["The spectrum is that of independent particles, without local fields or spin–orbit coupling. The free electrons' damping isn't calculated, but taken as 0.1 eV. The transitions between bands are smeared by 0.1 eV, and their lifetimes, which would smooth peaks and dips, are left out.", "A reflectance is a flat surface's at normal incidence, and the colour is that of its mirror reflection in daylight. They and ε are means over polarisations. The film is free-standing and has that mean ε, and the sunlight is AM1.5G. The sphere is far smaller than the wavelength, and a value for a range is a mean over photon energy.", "The lowest plasmon is taken as the first energy at which ε₁ rises through zero with an ε₂ under 2, or under 5 if that zero is sharp. The strongest peak of energy loss can lie far higher. Over 8 eV ε₁ often grazes zero, so the plasmon can be many eV wide, and another zero could have counted. Its energy hasn't been tested against measurement."], "values": {"unscreened_plasma_energy_of_free_electrons_eV": 2.19, "least_unscreened_plasma_energy_over_polarisations_eV": 1.74, "polarisation_of_plasmon_and_onset": "along c", "lowest_plasmon_eV": 13.09, "interband_onset_eV": null, "reflectance_percent": {"450 nm": 58, "550 nm": 59, "633 nm": 58, "650 nm": 58}, "permittivity_at_633_nm": {"ε1": 10, "ε2": 31}, "interband_ε2": {"0.5 eV": 25, "0.75 eV": 20, "1 eV": 22, "1.25 eV": 23, "1.5 eV": 25, "2 eV": 30, "3 eV": 16, "5 eV": 5.7}, "colour_CIELAB": {"L*": 81, "a*": 0, "b*": 1, "C*": 1}, "sunlight_absorbed_by_an_opaque_piece_percent": 45, "daylight_through_a_10_nm_film_percent": 16, "width_of_hyperbolic_range_eV": 0.0, "absorption_of_a_small_sphere_in_water_um2_per_um3": {"400 to 700 nm": 12, "700 to 1350 nm": 2.8}, "mean_interband_ε2_from_800_to_2500_nm": 22}, "structure": {"cell": {"a": 4.342, "c": 10.143}, "sites": [["Sr", "2a", 0, 0, 0], ["Ir", "4e", 0, 0, 0.3815], ["Zn", "4d", 0, 0.5, 0.25]], "relaxed_in": "r²SCAN", "starting_structure": "a calculated one from the Open Quantum Materials Database"}, "ground_state": {"method": "r²SCAN", "program": "dft", "energy_above_hull_meV_per_atom": 67, "magnetic_order": "none"}, "notes_on_the_results": {"notes": ["The free electrons' plasma energy is 2.19 eV (1.7 across c and 2.9 along c). The plasmon is given for light polarised along c, where the crystal conducts best. That polarisation's ε₁ first rises through zero at 0.42 eV, but with an ε₂ of 52 that is too damped to count as a plasmon. The lowest zero that is sharp, or has little loss, is the plasmon at 13.09 eV.", "Up to 8 eV, the mean ε₂ of the transitions between bands has a local peak of 30 at 2.0 eV. For light polarised along c, the ε₂ of the transitions between bands is already over 1 at 0.3 eV, the lowest energy that is looked at, so no onset is given. A clear window, in which it stays under 1 just above the plasmon, is looked for only where the plasmon lies under 5 eV.", "At 633 nm, by axis, ε is 18 + 33i across c and −4.2 + 27i along c. Depending on the polarisation, it reflects 57% across c and 61% along c, a contrast of 4 points.", "The absorption of a small sphere of it in water has no strong, clear peak between 0.5 and 5 eV, but rises to 92 μm² per μm³ by 5 eV. The sphere's plasmon needs ε₁ near −3.5 and a small ε₂.", "From 1.69 eV to 2.59 eV, ε₁ is negative for one polarisation and positive for another, and that is the widest of several such stretches. But to count as hyperbolic it has to be larger in size than ε₂ in both, and no such range is 0.05 eV wide. Within that stretch it comes nearest at 2.21 eV, where ε is 6.3 + 30i across c and −4.8 + 24i along c."]}, "run_times": {"this_property": ["r²SCAN single point with independent-particle optics (5 atoms, 600 k-points, 79 bands, k·p interpolation between the k-points): 49 s on 4 vCPUs (AMD EPYC)."]}}